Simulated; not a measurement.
{"formula": "LiBi3O4Br2", "space_group": "Amm2", "property": "band gap", "method": {"name": "HSE06, without phonons or spin–orbit coupling, but for the values that name the coupling", "program": "dft", "known_error": "In our tests on 56 compounds of Tl, Pb or Bi, HSE06 without spin–orbit coupling missed the measured gap by 0.5 eV on average, and was usually too wide."}, "notes": ["HSE06's band edges were sought on its k-mesh, at points where the ground state's bands lie at or near their edges, and where its own levels pointed to a narrower gap. So a place that symmetry doesn't fix is usually taken from those bands, and is only rough.", "The change that spin–orbit coupling makes to the gap is from HSE06 made self-consistent with it.", "In our tests on 16 gaps under 4 eV, HSE06 with the coupling was 0.2 eV narrower than measured on average, and it can be 1 eV narrower in an ionic crystal.", "Coordinates of k are in the reciprocal axes of the conventional cell."], "values": {"band_gap_eV": 3.34, "gap_type": "indirect", "valence_top_at": "near k = (0.5, 0.4, 0.96)", "conduction_bottom_at": "zone-boundary point k = (0, 0, 1)", "least_direct_gap_eV": 4.0, "least_direct_gap_at": "Γ", "band_gap_with_spin_orbit_eV": 2.81, "least_direct_gap_with_spin_orbit_eV": 3.41}, "structure": {"cell": {"a": 5.504, "b": 5.509, "c": 12.66}, "sites": [["Li", "2a", 0, 0, 0], ["Bi", "2a", 0, 0, 0.3612], ["Bi", "2b", 0.5, 0, 0.5428], ["Bi", "2b", 0.5, 0, 0.8637], ["O", "8f", 0.2531, 0.2463, 0.4517], ["Br", "2a", 0, 0, 0.7105], ["Br", "2b", 0.5, 0, 0.2019]], "relaxed_in": "r²SCAN", "starting_structure": "a calculated one from the Materials Project"}, "ground_state": {"method": "r²SCAN", "program": "dft", "energy_above_hull_meV_per_atom": 0, "band_gap_eV": 2.84, "band_gap_with_spin_orbit_eV": 2.31, "magnetic_order": "none"}, "run_times": {"this_property": ["HSE06 single point with band energies, 2 runs (10 atoms, bands at 4 k-points): 9 s (48 k-points) and 9 s (3×3×3 k-mesh) on 16 vCPUs (AMD EPYC).", "HSE06+SOC single point with band energies (10 atoms, 3×3×3 k-mesh, bands at 4 k-points): 52 s on 16 vCPUs (AMD EPYC).", "Together these used 19 vCPU-minutes."]}}